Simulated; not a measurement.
{"material": "amorphous Sn₀.₉Si₀.₁O₂ on InGaAs₂", "family": "amorphous insulators on silicon, germanium and other cubic channels", "design": {"channel": "InGaAs2", "host": "Sn", "guest": "Si", "share": 0.1, "nitrogen": 0}, "what": "one periodic stack of amorphous Sn₀.₉Si₀.₁O₂ and InGaAs₂(001), with two interfaces", "formula": "Ga24In24Sn45As40O112Si5", "method": "A stack is periodic, with two abrupt interfaces on InGaAs₂(001), and has no native oxide, interlayer, hydrogen or fixed charge. Both of the channel's faces end in Ga and In. The insulator has just enough extra anions to take the electrons of the faces' cut bonds. The channel is an unstrained, ordered cell of eight atoms, and not a random alloy. The insulator was melted and quenched between the faces by the learned potential PET-MAD, with every mass set to 25 u, under restraints that keep the channel whole, its back bonds free of anions, the anions apart and the film unpolarised. Then r²SCAN relaxed it for up to about eight steps at one k-point, with the channel's inner planes held, and lined up the two sides by the potentials at their atoms. The insulator's edges are medians over 6 cells of the glass alone, which PET-MAD quenched and r²SCAN relaxed. They are from PBE0 with 1/ε∞ of exact exchange, in one snapshot of PET-MAD's zero-point and 300 K vibrations. The channel's edges are HSE06's at r²SCAN's lattice, with the valence edge raised as spin–orbit coupling raises r²SCAN's. The code is our DFT code, but for the channel's lattice and spin–orbit shift and the glass's ε∞, which are VASP's.", "check_against_measurements": {"summary": "This method failed its check, against internal photoemission from one group on 12 channels and photoemission from seven groups on silicon. Between channels, a change in the insulator's conduction edge over the channel's valence edge was 0.68 eV off (root mean square), where 0.5 was allowed and predicting no change gives 0.70. A change of insulator was 0.69 eV off for electrons, against 0.64, and 0.87 for holes, against 0.92. Without silica, both were about twice as far off as predicting no change. Against internal photoemission, the conduction edges of insulators other than silica lay 0.5 eV too low on silicon, on average, and 0.5 eV too high on germanium. Barriers for holes were 0.7 eV too high on average, and Al₂O₃'s and HfO₂'s on silicon 0.9 to 2.3 eV too high. Nine of the alloy channels weren't compared, SiGe among them. The channel's gap, which the barrier for electrons subtracts, is unchecked, as are the density, the permittivity and the bonds.", "properties": {}}, "caveats": ["The potential feels no long-range field, and it sets where the ions near the interface end up, and so the interface's dipole. Melting eight pairs again in r²SCAN moved their mean barriers by up to 0.7 eV, and the standard errors leave that out.", "A stack has a gap if r²SCAN gives it over 0.3 eV at its one k-point. The others are averaged in, and the mean is unsound if they are the majority.", "By our own rule, a cell is partly crystallised if its cations' strongest Bragg peak is over half a perfect crystal's. Glassy ones have 0.15 to 0.4 of it, and some lie between.", "The hybrid's gaps of these glasses can miss those of real films by about 2 eV either way. Silica's is 9.9 eV against a measured 8.9 (Afanas'ev and Stesmans, 2000)."], "this_stack": {"electron_barrier_ev": null, "hole_barrier_ev": null, "r2scan_gap_at_one_k_point_ev": 0.029}, "mean_of_all_stacks": {"electron_barrier_ev": null, "hole_barrier_ev": null, "percent_with_a_gap": 10.0}, "partly_crystallised": false, "strongest_bragg_peak_of_the_cations": 0.213, "mean_atom_of_the_channel_faces": {"bonds_to_insulator_anions": 2.438, "bonds_to_insulator_cations": 0.062, "bonds_along_the_face": 0.0, "share_with_under_four_bonds": 0.0}, "largest_force_left_ev_angstrom": 0.493, "quench_ps": 14.1, "structure_from_learned_potential": {"lattice_angstrom": [[11.782, 0.0, 0.0], [0.0, 11.782, 0.0], [0.0, 0.0, 32.426]], "sites_fractional": [["Ga", 0.9924, 0.0426, 0.4455], ["In", 0.2816, 0.2803, 0.4471], ["Ga", 0.9834, 0.5453, 0.4567], ["In", 0.2196, 0.7177, 0.4527], ["Ga", 0.534, 0.005, 0.4441], ["In", 0.8108, 0.2634, 0.4752], ["Ga", 0.5103, 0.4974, 0.4533], ["In", 0.7491, 0.715, 0.473], ["As", 0.11, 0.3828, 0.4113], ["As", 0.4043, 0.1357, 0.4053], ["As", 0.1058, 0.8782, 0.4122], ["As", 0.3871, 0.6251, 0.4094], ["As", 0.6343, 0.3656, 0.4156], ["As", 0.8736, 0.1553, 0.4018], ["As", 0.625, 0.8484, 0.4091], ["As", 0.8677, 0.6384, 0.4063], ["Ga", 0.0118, 0.2596, 0.3616], ["In", 0.253, 0.0024, 0.3671], ["Ga", 0.9987, 0.7538, 0.3639], ["In", 0.2485, 0.4991, 0.3649], ["Ga", 0.5128, 0.2601, 0.3627], ["In", 0.745, 0.9946, 0.3652], ["Ga", 0.4987, 0.7504, 0.3629], ["In", 0.7474, 0.4953, 0.3645], ["As", 0.1151, 0.125, 0.3179], ["As", 0.385, 0.375, 0.3179], ["As", 0.1151, 0.625, 0.3179], ["As", 0.385, 0.875, 0.3179], ["As", 0.6151, 0.125, 0.3179], ["As", 0.885, 0.375, 0.3179], ["As", 0.6151, 0.625, 0.3179], ["As", 0.885, 0.875, 0.3179], ["Ga", 0.0, 0.0, 0.2725], ["In", 0.25, 0.25, 0.2725], ["Ga", 0.0, 0.5, 0.2725], ["In", 0.25, 0.75, 0.2725], ["Ga", 0.5, 0.0, 0.2725], ["In", 0.75, 0.25, 0.2725], ["Ga", 0.5, 0.5, 0.2725], ["In", 0.75, 0.75, 0.2725], ["As", 0.1151, 0.375, 0.2271], ["As", 0.385, 0.125, 0.2271], ["As", 0.1151, 0.875, 0.2271], ["As", 0.385, 0.625, 0.2271], ["As", 0.6151, 0.375, 0.2271], ["As", 0.885, 0.125, 0.2271], ["As", 0.6151, 0.875, 0.2271], ["As", 0.885, 0.625, 0.2271], ["Ga", 0.0, 0.25, 0.1817], ["In", 0.25, 0.0, 0.1817], ["Ga", 0.0, 0.75, 0.1817], ["In", 0.25, 0.5, 0.1817], ["Ga", 0.5, 0.25, 0.1817], ["In", 0.75, 0.0, 0.1817], ["Ga", 0.5, 0.75, 0.1817], ["In", 0.75, 0.5, 0.1817], ["As", 0.1151, 0.125, 0.1363], ["As", 0.385, 0.375, 0.1363], ["As", 0.1151, 0.625, 0.1363], ["As", 0.385, 0.875, 0.1363], ["As", 0.6151, 0.125, 0.1363], ["As", 0.885, 0.375, 0.1363], ["As", 0.6151, 0.625, 0.1363], ["As", 0.885, 0.875, 0.1363], ["Ga", 0.9974, 0.0032, 0.093], ["In", 0.2559, 0.2468, 0.0906], ["Ga", 0.0027, 0.4949, 0.0884], ["In", 0.2471, 0.7518, 0.0893], ["Ga", 0.5063, 0.9896, 0.0919], ["In", 0.7492, 0.2555, 0.0878], ["Ga", 0.504, 0.4948, 0.0873], ["In", 0.7551, 0.7409, 0.0877], ["As", 0.1246, 0.371, 0.044], ["As", 0.3869, 0.109, 0.0509], ["As", 0.1156, 0.8916, 0.0487], ["As", 0.3731, 0.6175, 0.0422], ["As", 0.6297, 0.3875, 0.0383], ["As", 0.8859, 0.1195, 0.0453], ["As", 0.6149, 0.8661, 0.0433], ["As", 0.8936, 0.6201, 0.0394], ["Ga", 0.028, 0.221, 0.0023], ["In", 0.2506, 0.0052, 0.9976], ["Ga", 0.9952, 0.7811, 0.0031], ["In", 0.2254, 0.5143, 0.9913], ["Ga", 0.515, 0.2261, 0.0107], ["In", 0.7546, 0.9912, 0.9989], ["Ga", 0.469, 0.7634, 0.0012], ["In", 0.7644, 0.5275, 0.9801], ["O", 0.7589, 0.5466, 0.6956], ["O", 0.2744, 0.6331, 0.6257], ["O", 0.2772, 0.8768, 0.6164], ["O", 0.6304, 0.0822, 0.8559], ["O", 0.4485, 0.7654, 0.654], ["O", 0.2413, 0.0043, 0.5491], ["O", 0.0127, 0.3678, 0.8751], ["Sn", 0.3503, 0.5465, 0.7332], ["O", 0.7625, 0.0544, 0.7723], ["O", 0.0336, 0.0417, 0.6996], ["O", 0.4833, 0.9124, 0.5634], ["Sn", 0.8451, 0.854, 0.9147], ["O", 0.9777, 0.9286, 0.8882], ["O", 0.693, 0.321, 0.7067], ["O", 0.8271, 0.728, 0.6287], ["O", 0.9245, 0.7057, 0.9038], ["O", 0.7866, 0.9226, 0.694], ["O", 0.6989, 0.8188, 0.8796], ["Sn", 0.6617, 0.2797, 0.5774], ["O", 0.8114, 0.8775, 0.4754], ["O", 0.0711, 0.8565, 0.6414], ["Sn", 0.6036, 0.5892, 0.5501], ["O", 0.0584, 0.2587, 0.5449], ["O", 0.9071, 0.9228, 0.8057], ["O", 0.1806, 0.3408, 0.7747], ["O", 0.5407, 0.4249, 0.9291], ["O", 0.0083, 0.4698, 0.7984], ["Sn", 0.1582, 0.1178, 0.9101], ["O", 0.0921, 0.5344, 0.9462], ["O", 0.2609, 0.464, 0.6884], ["Sn", 0.7307, 0.8966, 0.7532], ["O", 0.3668, 0.5579, 0.839], ["O", 0.5633, 0.4212, 0.553], ["O", 0.6221, 0.1003, 0.7083], ["O", 0.6996, 0.669, 0.9515], ["O", 0.4404, 0.6402, 0.5697], ["O", 0.251, 0.5013, 0.5452], ["O", 0.474, 0.7799, 0.8689], ["O", 0.5355, 0.2058, 0.5442], ["Sn", 0.7441, 0.8436, 0.5863], ["Sn", 0.8581, 0.3964, 0.7058], ["Sn", 0.5698, 0.3665, 0.6669], ["Sn", 0.3053, 0.3307, 0.6478], ["O", 0.6875, 0.7427, 0.5417], ["O", 0.4655, 0.0382, 0.6603], ["O", 0.8131, 0.7446, 0.7615], ["O", 0.3612, 0.8676, 0.983], ["Sn", 0.0879, 0.6904, 0.9137], ["O", 0.128, 0.1273, 0.9731], ["Sn", 0.5148, 0.5074, 0.8162], ["Sn", 0.5971, 0.6899, 0.9044], ["Sn", 0.449, 0.8063, 0.7553], ["O", 0.2405, 0.7685, 0.8896], ["O", 0.308, 0.7561, 0.5102], ["Si", 0.8927, 0.5152, 0.5319], ["Sn", 0.1369, 0.3938, 0.5657], ["O", 0.5642, 0.3526, 0.8404], ["O", 0.4726, 0.6333, 0.7691], ["O", 0.1203, 0.114, 0.4644], ["O", 0.1451, 0.5777, 0.8677], ["O", 0.3252, 0.8196, 0.8007], ["O", 0.879, 0.8589, 0.9769], ["O", 0.5132, 0.536, 0.694], ["O", 0.9257, 0.4849, 0.6527], ["O", 0.3466, 0.2698, 0.828], ["O", 0.409, 0.3986, 0.4808], ["O", 0.1154, 0.7561, 0.9685], ["Sn", 0.4971, 0.1893, 0.8358], ["O", 0.6067, 0.591, 0.4874], ["O", 0.442, 0.4337, 0.6296], ["O", 0.4695, 0.7202, 0.9452], ["O", 0.6561, 0.0535, 0.4763], ["O", 0.569, 0.2272, 0.6283], ["Sn", 0.6388, 0.612, 0.7335], ["Sn", 0.4476, 0.1212, 0.7205], ["O", 0.5125, 0.9599, 0.9121], ["Sn", 0.6169, 0.1014, 0.9215], ["O", 0.3996, 0.9632, 0.469], ["O", 0.0372, 0.4451, 0.7217], ["O", 0.7991, 0.4447, 0.9252], ["O", 0.799, 0.2367, 0.5419], ["O", 0.65, 0.5023, 0.7781], ["O", 0.7516, 0.9961, 0.9342], ["O", 0.2326, 0.2744, 0.9058], ["O", 0.9615, 0.3116, 0.9649], ["O", 0.6293, 0.9215, 0.6232], ["O", 0.3179, 0.1729, 0.7584], ["O", 0.8958, 0.4233, 0.492], ["Sn", 0.4003, 0.3321, 0.9278], ["O", 0.1015, 0.7487, 0.8143], ["Sn", 0.666, 0.396, 0.8898], ["Sn", 0.7824, 0.5575, 0.6291], ["Si", 0.1104, 0.458, 0.7661], ["O", 0.2844, 0.2308, 0.509], ["O", 0.2201, 0.2001, 0.6705], ["Si", 0.1084, 0.9488, 0.7238], ["O", 0.2986, 0.4691, 0.9325], ["O", 0.9196, 0.2558, 0.6816], ["O", 0.604, 0.7777, 0.7236], ["O", 0.1695, 0.0476, 0.8488], ["O", 0.0314, 0.1057, 0.6119], ["O", 0.6039, 0.1189, 0.983], ["Sn", 0.9684, 0.7833, 0.7831], ["Sn", 0.8882, 0.0909, 0.5748], ["O", 0.267, 0.9996, 0.9302], ["O", 0.433, 0.2771, 0.6906], ["O", 0.0233, 0.0094, 0.544], ["O", 0.4216, 0.0292, 0.833], ["Sn", 0.6413, 0.0783, 0.6481], ["O", 0.8785, 0.0832, 0.4883], ["Sn", 0.2629, 0.6618, 0.5614], ["O", 0.1355, 0.3891, 0.6284], ["O", 0.7186, 0.2401, 0.9185], ["Sn", 0.2299, 0.7699, 0.6662], ["O", 0.4041, 0.9721, 0.7478], ["O", 0.8929, 0.6296, 0.5033], ["Sn", 0.1518, 0.4313, 0.9008], ["O", 0.8356, 0.3203, 0.7635], ["O", 0.619, 0.5601, 0.8646], ["Sn", 0.4539, 0.6077, 0.6326], ["O", 0.1365, 0.9837, 0.7711], ["O", 0.2223, 0.9082, 0.7013], ["Sn", 0.0565, 0.1776, 0.6658], ["Sn", 0.1192, 0.9177, 0.5865], ["Sn", 0.8881, 0.2892, 0.9121], ["O", 0.3963, 0.4063, 0.7668], ["O", 0.1234, 0.5866, 0.472], ["Sn", 0.3653, 0.9117, 0.5227], ["Si", 0.7696, 0.9944, 0.4946], ["Sn", 0.3711, 0.8557, 0.92], ["O", 0.3314, 0.7111, 0.7163], ["O", 0.6226, 0.6174, 0.6138], ["O", 0.5456, 0.1935, 0.7738], ["O", 0.7635, 0.1477, 0.6129], ["O", 0.4786, 0.2005, 0.8992], ["O", 0.8749, 0.934, 0.6097], ["Sn", 0.283, 0.9976, 0.8001], ["O", 0.001, 0.4964, 0.5615], ["O", 0.0972, 0.67, 0.6818], ["Sn", 0.148, 0.1311, 0.5233], ["O", 0.7027, 0.4008, 0.6268], ["O", 0.3887, 0.278, 0.9838], ["O", 0.9934, 0.1499, 0.8939], ["Sn", 0.5665, 0.9199, 0.8523], ["O", 0.7627, 0.984, 0.5459], ["Sn", 0.4159, 0.3221, 0.5375], ["Sn", 0.9164, 0.8542, 0.6654], ["Sn", 0.9927, 0.0355, 0.8411], ["O", 0.1276, 0.7614, 0.5633], ["Sn", 0.2517, 0.6814, 0.833], ["Sn", 0.0952, 0.5125, 0.6676], ["Sn", 0.448, 0.9062, 0.6226], ["Si", 0.3114, 0.299, 0.7814], ["O", 0.5902, 0.8724, 0.7926], ["O", 0.9738, 0.1709, 0.8063], ["O", 0.2015, 0.562, 0.7669], ["O", 0.0112, 0.8435, 0.7252], ["O", 0.2966, 0.3047, 0.5845], ["O", 0.7812, 0.5248, 0.5631], ["Sn", 0.9347, 0.3282, 0.8175], ["O", 0.8037, 0.326, 0.855], ["Sn", 0.708, 0.2001, 0.7527]]}, "structure_after_r2scan": {"lattice_angstrom": [[11.782, 0.0, 0.0], [0.0, 11.782, 0.0], [0.0, 0.0, 32.426]], "sites_fractional": [["Ga", 0.9887, 0.0355, 0.4464], ["In", 0.2827, 0.2793, 0.4503], ["Ga", 0.9823, 0.5466, 0.4622], ["In", 0.2172, 0.7116, 0.4515], ["Ga", 0.5361, 0.0045, 0.4443], ["In", 0.8106, 0.2627, 0.478], ["Ga", 0.5069, 0.494, 0.4555], ["In", 0.7467, 0.7139, 0.475], ["As", 0.1105, 0.3801, 0.4135], ["As", 0.4018, 0.1338, 0.4068], ["As", 0.1034, 0.8738, 0.4124], ["As", 0.3876, 0.6221, 0.41], ["As", 0.6331, 0.3622, 0.4186], ["As", 0.8719, 0.1552, 0.4042], ["As", 0.6286, 0.8483, 0.4086], ["As", 0.8699, 0.6344, 0.4085], ["Ga", 0.0106, 0.2593, 0.3628], ["In", 0.2513, 0.0003, 0.3678], ["Ga", 0.9972, 0.7513, 0.3641], ["In", 0.2474, 0.4966, 0.3653], ["Ga", 0.5119, 0.2594, 0.3641], ["In", 0.7472, 0.996, 0.3653], ["Ga", 0.4988, 0.7488, 0.3633], ["In", 0.7448, 0.4928, 0.3662], ["As", 0.1151, 0.125, 0.3179], ["As", 0.385, 0.375, 0.3179], ["As", 0.1151, 0.625, 0.3179], ["As", 0.385, 0.875, 0.3179], ["As", 0.6151, 0.125, 0.3179], ["As", 0.885, 0.375, 0.3179], ["As", 0.6151, 0.625, 0.3179], ["As", 0.885, 0.875, 0.3179], ["Ga", 0.0, 0.0, 0.2725], ["In", 0.25, 0.25, 0.2725], ["Ga", 0.0, 0.5, 0.2725], ["In", 0.25, 0.75, 0.2725], ["Ga", 0.5, 0.0, 0.2725], ["In", 0.75, 0.25, 0.2725], ["Ga", 0.5, 0.5, 0.2725], ["In", 0.75, 0.75, 0.2725], ["As", 0.1151, 0.375, 0.2271], ["As", 0.385, 0.125, 0.2271], ["As", 0.1151, 0.875, 0.2271], ["As", 0.385, 0.625, 0.2271], ["As", 0.6151, 0.375, 0.2271], ["As", 0.885, 0.125, 0.2271], ["As", 0.6151, 0.875, 0.2271], ["As", 0.885, 0.625, 0.2271], ["Ga", 0.0, 0.25, 0.1817], ["In", 0.25, 0.0, 0.1817], ["Ga", 0.0, 0.75, 0.1817], ["In", 0.25, 0.5, 0.1817], ["Ga", 0.5, 0.25, 0.1817], ["In", 0.75, 0.0, 0.1817], ["Ga", 0.5, 0.75, 0.1817], ["In", 0.75, 0.5, 0.1817], ["As", 0.1151, 0.125, 0.1363], ["As", 0.385, 0.375, 0.1363], ["As", 0.1151, 0.625, 0.1363], ["As", 0.385, 0.875, 0.1363], ["As", 0.6151, 0.125, 0.1363], ["As", 0.885, 0.375, 0.1363], ["As", 0.6151, 0.625, 0.1363], ["As", 0.885, 0.875, 0.1363], ["Ga", 0.9905, 0.011, 0.0928], ["In", 0.2533, 0.2476, 0.0914], ["Ga", 0.999, 0.4978, 0.0884], ["In", 0.2458, 0.7528, 0.09], ["Ga", 0.5015, 0.9937, 0.0918], ["In", 0.7402, 0.2633, 0.0881], ["Ga", 0.5058, 0.4919, 0.0884], ["In", 0.7495, 0.7449, 0.087], ["As", 0.1173, 0.369, 0.0452], ["As", 0.3787, 0.1095, 0.0502], ["As", 0.1138, 0.8975, 0.0514], ["As", 0.3728, 0.6175, 0.0436], ["As", 0.6259, 0.3939, 0.0381], ["As", 0.8786, 0.1301, 0.044], ["As", 0.6059, 0.8686, 0.0429], ["As", 0.8951, 0.6309, 0.0386], ["Ga", 0.0223, 0.2288, 0.0005], ["In", 0.2401, 0.0056, 0.9977], ["Ga", 0.9905, 0.7987, 0.0046], ["In", 0.2319, 0.5024, 0.9962], ["Ga", 0.5029, 0.2392, 0.0136], ["In", 0.743, 0.9994, 0.0009], ["Ga", 0.4589, 0.7652, 0.0012], ["In", 0.8149, 0.5792, 0.9649], ["O", 0.743, 0.552, 0.6989], ["O", 0.258, 0.6306, 0.6244], ["O", 0.2595, 0.8774, 0.6175], ["O", 0.6072, 0.088, 0.8581], ["O", 0.4248, 0.7648, 0.6548], ["O", 0.2293, 0.98, 0.5432], ["O", 0.996, 0.3558, 0.8745], ["Sn", 0.3329, 0.5469, 0.7352], ["O", 0.7364, 0.0645, 0.7775], ["O", 0.0071, 0.0228, 0.6929], ["O", 0.4705, 0.9044, 0.5652], ["Sn", 0.8107, 0.8416, 0.9196], ["O", 0.9313, 0.9032, 0.8823], ["O", 0.6692, 0.3272, 0.7098], ["O", 0.81, 0.7345, 0.6313], ["O", 0.9085, 0.6907, 0.9196], ["O", 0.7717, 0.9205, 0.7003], ["O", 0.6763, 0.8242, 0.8752], ["Sn", 0.6434, 0.2849, 0.5804], ["O", 0.8124, 0.8755, 0.4784], ["O", 0.05, 0.8425, 0.6372], ["Sn", 0.5944, 0.5922, 0.5522], ["O", 0.0523, 0.2583, 0.5358], ["O", 0.8774, 0.9146, 0.7992], ["O", 0.1568, 0.3443, 0.7791], ["O", 0.5203, 0.4239, 0.9296], ["O", 0.9838, 0.4736, 0.8012], ["Sn", 0.1362, 0.113, 0.9103], ["O", 0.0783, 0.5398, 0.9549], ["O", 0.2399, 0.4608, 0.6925], ["Sn", 0.7197, 0.9032, 0.7593], ["O", 0.3472, 0.5582, 0.8436], ["O", 0.5494, 0.4257, 0.5565], ["O", 0.599, 0.105, 0.7104], ["O", 0.6996, 0.7066, 0.9443], ["O", 0.4278, 0.6344, 0.5704], ["O", 0.2484, 0.4742, 0.5484], ["O", 0.4494, 0.7859, 0.8683], ["O", 0.5169, 0.2108, 0.5483], ["Sn", 0.7284, 0.8506, 0.5898], ["Sn", 0.8353, 0.4006, 0.7096], ["Sn", 0.5463, 0.373, 0.67], ["Sn", 0.2824, 0.3256, 0.6519], ["O", 0.6774, 0.7466, 0.5451], ["O", 0.4398, 0.0404, 0.6613], ["O", 0.7793, 0.7326, 0.7637], ["O", 0.3482, 0.8663, 0.9831], ["Sn", 0.0787, 0.6868, 0.9189], ["O", 0.1125, 0.1219, 0.9735], ["Sn", 0.4921, 0.507, 0.8185], ["Sn", 0.576, 0.6988, 0.9015], ["Sn", 0.4254, 0.8064, 0.7567], ["O", 0.2227, 0.7639, 0.8906], ["O", 0.3059, 0.741, 0.5094], ["Si", 0.8853, 0.5161, 0.5357], ["Sn", 0.1195, 0.3776, 0.5692], ["O", 0.544, 0.3534, 0.8431], ["O", 0.4487, 0.6351, 0.7728], ["O", 0.1193, 0.0975, 0.4661], ["O", 0.1207, 0.5698, 0.8739], ["O", 0.2972, 0.8179, 0.8014], ["O", 0.8675, 0.869, 0.9795], ["O", 0.4951, 0.5374, 0.6965], ["O", 0.907, 0.4812, 0.6557], ["O", 0.3236, 0.2739, 0.832], ["O", 0.4032, 0.397, 0.4834], ["O", 0.1057, 0.7809, 0.9671], ["Sn", 0.4729, 0.1918, 0.8387], ["O", 0.6022, 0.5905, 0.4897], ["O", 0.4164, 0.4338, 0.6321], ["O", 0.4573, 0.7182, 0.9452], ["O", 0.6566, 0.0518, 0.4773], ["O", 0.5431, 0.2363, 0.6312], ["Sn", 0.6299, 0.6233, 0.7385], ["Sn", 0.4253, 0.1236, 0.7248], ["O", 0.493, 0.9601, 0.9134], ["Sn", 0.5961, 0.1013, 0.9242], ["O", 0.4074, 0.943, 0.4674], ["O", 0.0173, 0.4513, 0.7254], ["O", 0.7881, 0.4454, 0.9253], ["O", 0.7829, 0.2413, 0.5445], ["O", 0.6273, 0.5055, 0.7806], ["O", 0.7275, 0.9924, 0.936], ["O", 0.2092, 0.2692, 0.9091], ["O", 0.9846, 0.3185, 0.9551], ["O", 0.61, 0.9257, 0.6262], ["O", 0.2943, 0.1764, 0.7621], ["O", 0.889, 0.4258, 0.4955], ["Sn", 0.3788, 0.332, 0.9294], ["O", 0.0736, 0.7452, 0.8177], ["Sn", 0.6485, 0.3971, 0.8924], ["Sn", 0.7657, 0.5619, 0.6324], ["Si", 0.0889, 0.4624, 0.7699], ["O", 0.2826, 0.2199, 0.5116], ["O", 0.1871, 0.2017, 0.6762], ["Si", 0.0864, 0.9424, 0.7234], ["O", 0.2746, 0.4656, 0.9338], ["O", 0.8948, 0.2489, 0.6962], ["O", 0.5769, 0.7801, 0.7253], ["O", 0.137, 0.0368, 0.8494], ["O", 0.9825, 0.1836, 0.6117], ["O", 0.5858, 0.1264, 0.9847], ["Sn", 0.9421, 0.7661, 0.7829], ["Sn", 0.8674, 0.1021, 0.5778], ["O", 0.2503, 0.9975, 0.9287], ["O", 0.4096, 0.2773, 0.694], ["O", 0.0209, 0.0189, 0.5567], ["O", 0.3948, 0.0319, 0.8345], ["Sn", 0.611, 0.0861, 0.6498], ["O", 0.879, 0.0811, 0.4927], ["Sn", 0.2532, 0.6408, 0.5579], ["O", 0.1208, 0.3913, 0.6311], ["O", 0.7034, 0.2397, 0.9214], ["Sn", 0.214, 0.7654, 0.6658], ["O", 0.3775, 0.973, 0.7496], ["O", 0.889, 0.6313, 0.5076], ["Sn", 0.1162, 0.4215, 0.9108], ["O", 0.8076, 0.3303, 0.768], ["O", 0.6009, 0.5617, 0.8665], ["Sn", 0.4363, 0.6065, 0.6338], ["O", 0.1127, 0.9918, 0.7687], ["O", 0.2002, 0.9026, 0.7012], ["Sn", 0.024, 0.1799, 0.6694], ["Sn", 0.1132, 0.8926, 0.5828], ["Sn", 0.87, 0.2831, 0.9118], ["O", 0.3739, 0.4079, 0.7706], ["O", 0.1224, 0.5882, 0.4788], ["Sn", 0.364, 0.8966, 0.5206], ["Si", 0.7689, 0.9932, 0.4967], ["Sn", 0.3519, 0.8544, 0.9203], ["O", 0.311, 0.7094, 0.7173], ["O", 0.6062, 0.6205, 0.6163], ["O", 0.5213, 0.1966, 0.7765], ["O", 0.7325, 0.1511, 0.614], ["O", 0.4565, 0.1994, 0.9023], ["O", 0.8528, 0.9503, 0.6154], ["Sn", 0.2559, 0.9933, 0.8014], ["O", 0.9946, 0.4926, 0.5649], ["O", 0.0839, 0.6676, 0.684], ["Sn", 0.1439, 0.122, 0.5243], ["O", 0.6838, 0.4056, 0.6307], ["O", 0.3741, 0.2988, 0.9879], ["O", 0.9656, 0.1325, 0.8967], ["Sn", 0.5431, 0.9267, 0.8526], ["O", 0.7557, 0.9847, 0.5479], ["Sn", 0.3964, 0.3272, 0.542], ["Sn", 0.9016, 0.8654, 0.6674], ["Sn", 0.9582, 0.0261, 0.8418], ["O", 0.1176, 0.7397, 0.5596], ["Sn", 0.2246, 0.6723, 0.8347], ["Sn", 0.0761, 0.5114, 0.6704], ["Sn", 0.4299, 0.9065, 0.6239], ["Si", 0.2877, 0.3015, 0.7853], ["O", 0.5692, 0.8794, 0.7936], ["O", 0.946, 0.1665, 0.809], ["O", 0.1831, 0.5644, 0.7718], ["O", 0.9924, 0.8352, 0.7265], ["O", 0.2763, 0.2856, 0.5897], ["O", 0.773, 0.5269, 0.5666], ["Sn", 0.9133, 0.3273, 0.8185], ["O", 0.7822, 0.3257, 0.8564], ["Sn", 0.6838, 0.2065, 0.755]]}, "definitions": "The barrier for holes is the channel's valence edge less the insulator's, and that for electrons is the insulator's conduction edge less the channel's. By our own rule, the glass's valence edge passes over one filled level for every 20 anions, which in oxides usually puts it 0.2 to 0.7 eV under the highest, and with nitrogen can put it further. Its conduction edge passes over up to as many empty levels that are spread over fewer than ten atoms.", "notes_on_the_results": {"why_null": "Most of this design's stacks have no gap, so charge can cross their interfaces and pin the line-up. The mean barriers are left null, as are those of each stack with no gap."}, "run_times": ["r²SCAN and HSE06 on the channel's crystal in our DFT code (8 atoms): 279 s on 16 vCPUs (AMD EPYC).", "melt, quench and vibrations of the glass with PET-MAD, 6 runs (111 atoms): 1,186 to 2,713 s each on 4 vCPUs (AMD EPYC, Intel Xeon).", "r²SCAN relaxation of the glass in our DFT code, 6 runs (111 atoms): 157 to 743 s each on 16 vCPUs (AMD EPYC, Intel Xeon).", "levels of the glass in our DFT code, once with HSE06 and twice with dielectric-dependent PBE0, 6 runs (111 atoms): 330 to 728 s each on 16 vCPUs (AMD EPYC, Intel Xeon).", "melt and quench of the insulator on the channel with PET-MAD, 10 runs (250 atoms): 795 to 1,594 s each on 16 vCPUs (AMD EPYC, Intel Xeon).", "r²SCAN relaxation of the stack in our DFT code, 10 runs (250 atoms): 312 to 698 s each on 16 vCPUs (AMD EPYC, Intel Xeon)."]}